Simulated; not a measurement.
{"formula": "Ca2GeSe4", "space_group": "P2_1", "property": "refractive index and optical absorption", "method": {"name": "r²SCAN+rVV10 by independent particles, moved to HSE06's gap, without excitons, local fields, phonons or spin–orbit coupling", "program": "dft", "known_error": "In our tests on 54 crystals with direct gaps over 1.2 eV, it missed the refractive index measured below the gap by 3% on average, while Abbe numbers were about a quarter too high, and absorption near the edge was often only half the measured."}, "notes": ["The onsets share the error of HSE06's gap. In our tests on 150 semiconductors to which it gave 1 to 4 eV, HSE06 missed the measured gap by 0.3 eV on average, and was up to about 1 eV too narrow in ionic ones.", "The remaining notes are on the crystal's structure and ground state.", "The gap in r²SCAN+rVV10 is typically 20 to 30% too narrow, by our tests."], "caution": "Some of these results are doubtful; see the notes after them.", "structure": {"cell": {"a": 6.794, "b": 7.039, "c": 7.92, "beta": 107.35}, "sites": [["Ca", "2a", 0.2267, 0, 0.0559], ["Ca", "2a", 0.2432, 0.0226, 0.5604], ["Ge", "2a", 0.2372, 0.4642, 0.8097], ["Se", "2a", 0.0229, 0.7289, 0.2616], ["Se", "2a", 0.0268, 0.7361, 0.7545], ["Se", "2a", 0.4335, 0.3992, 0.1012], ["Se", "2a", 0.4346, 0.4162, 0.6151]], "relaxed_in": "r²SCAN+rVV10", "starting_structure": "a calculated one from the Open Quantum Materials Database"}, "values": {"refractive_index_at_long_wavelengths": 2.47, "electronic_permittivity": 6.1, "refractive_index_at_589_nm": 2.66, "refractive_index_at_589_nm_by_polarisation": {"at 4° from c": 2.63, "along b": 2.65, "nearly perpendicular to the bc plane": 2.69}, "birefringence_at_long_wavelengths": 0.048, "birefringence_at_589_nm": 0.063, "abbe_number": null, "onset_of_direct_absorption_at_1_per_μm_eV": 2.77, "onset_above_band_gap_eV": 0.34, "onset_of_direct_absorption_at_10_per_μm_eV": 3.08, "direct_absorption_at_589_nm_per_μm": 0, "efficiency_of_an_ideal_solar_cell_0.5_μm_thick_by_direct_absorption_percent": 8.2}, "ground_state": {"method": "r²SCAN+rVV10", "program": "dft", "energy_above_hull_meV_per_atom": 58, "magnetic_order": "none"}, "notes_on_the_results": {"notes": ["Every transition is moved up by 0.54 eV, which makes the least direct gap 2.43 eV, as in HSE06. That is also its band gap.", "The transition across r²SCAN+rVV10's least direct gap, at Γ, is weak: its Kane energy 2|p|²/m is 0.03 eV, as a mean over polarisations. The first transition at that point whose mean Kane energy is 1 eV or more lies 0.37 eV higher.", "Direct absorption that is under 1 per μm, but can still matter in a thick piece, begins at the least direct gap of 2.43 eV.", "The polarisations' onsets lie close together: their spread, from where one reaches 1 per μm to where all do, is 0.07 eV.", "Up to 9 eV, the mean ε₂, smoothed by 0.1 eV, has a peak of 11 at 6.5 eV.", "The mean index rises by 0.2024 from 656 to 486 nm, for an Abbe number of 8.2, which doesn't count, since the crystal absorbs at or near those wavelengths.", "Sunlight (AM1.5G) offers 7.1 mA/cm² above the band gap of 2.43 eV, of which a film 500 nm thick on a mirror, with no reflection at its front, absorbs 4.2. With only the radiative loss of a perfect absorber with that gap, a film's efficiency would be 8.2%.", "Spin–orbit coupling, which is left out, narrows the band gap by 0.09 eV, and may move the onsets by as much.", "The remaining notes are on the crystal's structure and ground state.", "Another structure of this formula, one built by analogy with a form of Ca₂SiSe₄, in space group Pnma, lies 38 meV per atom below the crystal."]}, "run_times": {"this_property": ["HSE06 single point with band energies (14 atoms, 24 k-points, bands at 4 k-points): 22 s on 16 vCPUs (AMD EPYC).", "r²SCAN+rVV10 single point with independent-particle optics (14 atoms, 48 k-points, 184 bands, k·p interpolation between the k-points): 2.5 min on 4 vCPUs (Intel Xeon).", "r²SCAN+rVV10 single point with independent-particle optics (14 atoms, 48 k-points, 1 k-point for the optics, 45 empty bands): 78 s on 4 vCPUs (Intel Xeon).", "Together these used 21 vCPU-minutes."]}}